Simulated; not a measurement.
{"formula": "Yb5Si3O12S", "space_group": "P6_3/m", "property": "a calculation that gave no result", "of": {"calculation": "a metal's optical spectrum", "settings": {"wavelength": 633, "thickness": 10, "windows": true}}, "method": {"name": "a metal's optical spectrum, for the crystal as relaxed in r²SCAN", "program": "dft"}, "notes": ["The remaining notes are on the crystal's structure and ground state.", "r²SCAN binds trivalent Yb too weakly, by about 0.6 eV for each Yb atom beyond its usual error, and divalent YbCl₂ by 0.4, in our tests against measurement. It also puts Yb's filled 4f levels too high, which narrows the gap of a compound of divalent Yb or closes it.", "r²SCAN can give a metal moments that are too large, or that the real one lacks, and can choose the wrong order."], "caution": "The crystal's structure or ground state is in some doubt; see the notes after the results.", "structure": {"cell": {"a": 9.796, "c": 6.389}, "sites": [["Yb", "4f", "1/3", "2/3", 0.0058], ["Yb", "6h", 0.2619, 0.0364, 0.25], ["Si", "6h", 0.4181, 0.3886, 0.25], ["O", "6h", 0.1543, 0.636, 0.25], ["O", "6h", 0.5299, 0.1415, 0.25], ["O", "12i", 0.0876, 0.358, 0.5481], ["S", "2b", 0, 0, 0]], "relaxed_in": "r²SCAN", "starting_structure": "a measured one from the Crystallography Open Database"}, "ground_state": {"method": "r²SCAN", "program": "dft", "energy_above_hull_meV_per_atom": 0, "magnetic_order": "ferromagnetic", "kind_of_order_is_decided_in_this_method": false}, "notes_on_the_results": {"notes": ["It was stopped before it finished.", "The remaining notes are on the crystal's structure and ground state.", "The magnetic order is undecided, since the lowest states are too close to rank with confidence.", "A distortion to a lower symmetry shifts atoms by up to 0.03 Å, which is averaged out in the structure that is given.", "With an open 4f shell on Yb, the crystal may really have a gap: in our tests r²SCAN left none in NaYbS₂, to which HSE06 gave 2.2 eV."]}, "run_times": {"this_calculation": ["r²SCAN single point with independent-particle optics, with its SCF unconverged, 2 runs (42 atoms, 288 k-points, 217 empty bands, spin-polarised): 46 to 47 min each on 32 vCPUs (AMD EPYC).", "r²SCAN single point with independent-particle optics, out of memory (42 atoms, 288 k-points, 217 empty bands, spin-polarised): 2 s on 32 vCPUs (AMD EPYC).", "Together these used 49 vCPU-hours."]}}